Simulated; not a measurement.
{"formula": "Sr4CaTa3O12", "space_group": "Im-3m", "property": "relaxed structure and formation energy", "method": {"name": "r²SCAN", "program": "dft", "known_error": "On oxides and halides in our tests, it missed measured formation enthalpies by 0.07 eV per atom and volumes by 1% on average. Its competing phases and elements may have used any of our builds. Put on one zero, their energies agreed within 0.13 meV per atom in nine of ten, but about one magnetic run in fifty ended in another state."}, "notes": ["A learned potential took the relaxation's first steps, and DFT finished it. No distortion of lower symmetry was looked for, except any that an order of spins or orbitals brings, so the crystal may be unstable against one.", "The values with spin–orbit coupling rest on a further run, with no atom moved. All the others leave it out.", "The hull is built from a list of measured and predicted phases of these elements, in the same method. Most of those were relaxed by a learned potential and then loosely by DFT, which in a few left the potential's cell as it was.", "In our tests the cohesive energies of 22 transition metals missed by 0.4 eV per atom on average, and a compound carries its elements' errors in proportion.", "The states at the Fermi level are averaged over about 0.1 eV.", "A label such as O1 counts that element's sites, in the structure's order.", "The formation energy is relative to fcc Sr (ferromagnetic in r²SCAN, unlike the real metal; the moments lower that metal by about 8 meV per Sr atom), fcc Ca, bcc Ta and O₂ molecules.", "Our list of phases has no other structure of this formula, so none was compared."], "caution": "Some of these results are doubtful; see the notes after them.", "values": {"formation_energy_eV_per_atom": -3.207, "energy_above_hull_meV_per_atom": 95, "cohesive_energy_eV_per_atom": 6.57, "band_gap_eV": 0.0, "states_at_fermi_level_per_eV_per_atom": 0.25, "unenhanced_sommerfeld_coefficient_mJ_per_K2_per_mol_of_atoms": 0.59, "density_g_per_cm3": 6.82, "volume_Å3_per_atom": 13.71, "magnetic_order": "none", "formation_energy_with_spin_orbit_eV_per_atom": -3.208, "band_gap_with_spin_orbit_eV": 0.0, "states_at_fermi_level_with_spin_orbit_per_eV_per_atom": 0.22, "dimensions_of_bonding": 3, "is_polar": false, "nearest_neighbours_Å": {"Ta–O": 1.92, "Ca–O": 2.18, "Sr–O": 2.89}, "neighbours": {"Sr": "12 O (6 at 2.89 and 6 at 2.90 Å) [SrO₁₂ cuboctahedron]", "Ca": "6 O at 2.18 Å [CaO₆ octahedron]", "Ta": "6 O (2 at 1.92 and 4 at 2.05 Å) [TaO₆ octahedron]", "O1": "2 Ta at 2.05 Å (180° apart) and 4 Sr at 2.89 Å", "O2": "1 Ta at 1.92 Å, 1 Ca at 2.18 Å and 4 Sr at 2.90 Å"}, "shortest_distances_of_other_pairs_Å": {"Sr–Ca": 3.54, "Sr–Ta": 3.54}, "lowest_mixture_of_other_formulas": [{"formula": "Sr3CaTa2O9", "space_group": "P2_1/c", "share_of_atoms": 0.75, "formation_energy_eV_per_atom": -3.337, "structure_is_by_analogy": true}, {"formula": "Sr5Ta4O15", "space_group": "P-3c1", "share_of_atoms": 0.24, "formation_energy_eV_per_atom": -3.329, "structure_is_from": "the Materials Project"}, {"formula": "Ta", "space_group": "P-42_1m", "share_of_atoms": 0.01, "formation_energy_eV_per_atom": -0.01, "lies_below_the_elements_reference": true, "structure_is_from": "the Materials Project"}], "energy_above_that_mixture_meV_per_atom": 95}, "structure": {"cell": {"a": 8.185}, "sites": [["Sr", "8c", 0.25, 0.25, 0.25], ["Ca", "2a", 0, 0, 0], ["Ta", "6b", 0, 0.5, 0.5], ["O", "12d", 0.25, 0, 0.5], ["O", "12e", 0.266, 0, 0]], "relaxed_in": "r²SCAN", "before_relaxation": {"source": "a calculated one from the Alexandria database", "space_group": "Im-3m", "cell": {"a": 8.261}, "sites": [["Sr", "8c", 0.25, 0.25, 0.25], ["Ca", "2a", 0, 0, 0], ["Ta", "6b", 0, 0.5, 0.5], ["O", "12d", 0.25, 0, 0.5], ["O", "12e", 0.266, 0, 0]]}}, "notes_on_the_results": {"notes": ["Through its 12 O, Sr shares faces with 6 Sr, 2 Ca and 6 Ta, and corners with 12 Sr. Through its 6 O, Ca shares faces with 8 Sr, and corners with 6 Ta. Through its 6 O, Ta shares faces with 8 Sr, and corners with 2 Ca and 4 Ta (Ta–O–Ta 180°).", "No lower state came from starting with parallel or opposed spins.", "Its Fermi level lies about 0.4 eV above a gap of about 3.7 eV, with 1 electron between them for every 20 atoms. A functional without exact exchange, or a high symmetry, can spread out a carrier that the real crystal traps."]}, "run_times": {"relaxation_and_ground_state": ["The learned potential PET-MAD, first guess at the structure, which DFT may not use (20 atoms): 15 s on 4 vCPUs (AMD EPYC).", "r²SCAN single point, 7 runs: from 7 s (20 atoms, 4×4×4 k-mesh, light settings) to 19 s (40 atoms, 32 k-points, spin-polarised, light settings) on 4 vCPUs (Intel Xeon), summing to 83 s.", "r²SCAN single point (40 atoms, 32 k-points, spin-polarised, light settings): 12 s on 16 vCPUs (Intel Xeon).", "r²SCAN relaxation (20 atoms, 6×6×6 k-mesh, 5 steps): 19 s on 16 vCPUs (Intel Xeon).", "r²SCAN single point with band energies (20 atoms, 6×6×6 k-mesh, bands at 50 k-points): 10 s on 16 vCPUs (Intel Xeon).", "r²SCAN single point with density of states (20 atoms, 4×4×4 k-mesh, 8×8×8 k-mesh for the density of states): 16 s on 4 vCPUs (Intel Xeon).", "r²SCAN+SOC single point with density of states (20 atoms, 4×4×4 k-mesh, 8×8×8 k-mesh for the density of states): 14 s on 16 vCPUs (AMD EPYC).", "Together these used 22 vCPU-minutes."]}}